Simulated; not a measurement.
{"formula": "Na2SiO3", "space_group": "Cmc2_1", "property": "Seebeck coefficient against doping and temperature", "of": {"carriers": "holes"}, "method": {"name": "Boltzmann equation at a constant relaxation time, on r²SCAN's bands with spin–orbit coupling", "program": "The DFT code and BoltzTraP2 26.3.1", "known_error": "In our only tests with gaps over 1 eV in r²SCAN, on three oxides and TiCoSb, whose gaps reach 2.2 eV, it fell short of all 14 measured coefficients, typically by a third."}, "notes": ["BoltzTraP2 interpolated the bands from 129 k-points that symmetry leaves distinct, and misses further points near the edges by about 2 meV.", "Each mass is that of one parabolic band with as many holes and the same conductivity or Seebeck coefficient.", "The values without an axis are for grains of all orientations side by side.", "While one sign of carrier conducts, the coefficient depends on how the relaxation time changes with energy, and not on its length. The second set of values has scattering in proportion to the density of states, which in doped crystals missed measurements by more, nearly always falling short, and sometimes had the wrong sign.", "Doping only moves the Fermi level in the static crystal's bands, which is crude at 10²¹ per cm³. Phonon drag and polarons are left out, and whether the crystal can be so doped or so heated isn't calculated.", "The remaining notes are on the crystal's structure and ground state.", "The gap in r²SCAN is typically 20 to 30% too narrow, by our tests."], "caution": "Some of these results are doubtful; see the notes after them.", "values": {"net_doping_per_cm3": [1e+18, 1e+19, 1e+20, 1e+21], "seebeck_coefficient_microvolt_per_K": {"300 K": [770, 572, 375, 191], "600 K": [839, 641, 442, 245], "900 K": [862, 664, 465, 266]}, "seebeck_coefficient_with_scattering_by_density_of_states_microvolt_per_K": {"300 K": [688, 490, 294, 121], "600 K": [800, 602, 405, 215], "900 K": [847, 649, 451, 255]}, "seebeck_coefficient_by_axis_microvolt_per_K": {"a": {"300 K": [750, 552, 355, 167], "600 K": [810, 612, 413, 214], "900 K": [835, 636, 438, 238]}, "b": {"300 K": [785, 587, 390, 206], "600 K": [852, 653, 455, 257], "900 K": [871, 673, 474, 275]}, "c": {"300 K": [770, 572, 375, 191], "600 K": [843, 644, 446, 249], "900 K": [865, 667, 468, 269]}}, "conductivity_over_relaxation_time_1e18_per_ohm_m_s": {"300 K": [0.0064, 0.064, 0.63, 5.8], "600 K": [0.0045, 0.045, 0.45, 4.3], "900 K": [0.0035, 0.035, 0.35, 3.3]}, "conductivity_over_relaxation_time_by_axis_1e18_per_ohm_m_s": {"a": {"300 K": [0.0052, 0.052, 0.52, 4.5], "600 K": [0.003, 0.03, 0.3, 2.7], "900 K": [0.002, 0.02, 0.2, 1.9]}, "b": {"300 K": [0.0071, 0.071, 0.71, 6.7], "600 K": [0.0056, 0.056, 0.56, 5.4], "900 K": [0.0046, 0.046, 0.45, 4.4]}, "c": {"300 K": [0.0069, 0.069, 0.68, 6.2], "600 K": [0.0049, 0.049, 0.49, 4.7], "900 K": [0.0039, 0.039, 0.38, 3.7]}}, "fermi_level_below_the_valence_band_top_eV": {"300 K": [-0.17, -0.11, -0.05, 0.02], "600 K": [-0.4, -0.28, -0.16, -0.03], "900 K": [-0.64, -0.46, -0.29, -0.1]}, "conductivity_mass_in_electron_masses": {"300 K": [4.4, 4.4, 4.4, 4.8], "600 K": [6.3, 6.3, 6.3, 6.6], "900 K": [8.1, 8.1, 8.1, 8.4]}, "seebeck_mass_in_electron_masses": {"300 K": [8.5, 8.5, 8.6, 8.9], "600 K": [7.3, 7.3, 7.2, 7.0], "900 K": [5.8, 5.8, 5.8, 5.5]}, "highest_power_factor_over_relaxation_time_1e10_W_per_m_K2_s": {"300 K": 21, "600 K": 26, "900 K": 24}, "doping_at_that_power_factor_per_cm3": {"300 K": 1e+21, "600 K": 1e+21, "900 K": 1e+21}, "seebeck_coefficient_at_that_power_factor_microvolt_per_K": {"300 K": 191, "600 K": 245, "900 K": 266}, "gap_of_these_bands_eV": 4.64}, "structure": {"cell": {"a": 10.514, "b": 6.064, "c": 4.795}, "sites": [["Na", "8b", 0.1654, 0.1616, 0], ["Si", "4a", 0, 0.3418, 0.4611], ["O", "4a", 0, 0.4138, 0.1223], ["O", "8b", 0.1299, 0.2116, 0.5179]], "relaxed_in": "r²SCAN", "starting_structure": "a measured one from the Crystallography Open Database"}, "ground_state": {"method": "r²SCAN", "program": "dft", "energy_above_hull_meV_per_atom": 0, "magnetic_order": "none"}, "notes_on_the_results": {"notes": ["The bands have a gap of 4.64 eV, against a gap of 4.64 eV without spin–orbit coupling.", "Within 0.3 eV of their top, the valence bands have maxima at the zone-boundary point k = (0, 0, 0.5) (one valley, shared by 2 bands), at a point near k = (1, 0.33, 0) (2 valleys, 0.04 eV lower) and at the zone-boundary point k = (0.5, 0.5, 0) (one valley, 0.28 eV lower). Here k is in the reciprocal axes of the conventional cell. Valleys with a barrier of under 15 meV between them count as one.", "The highest power factor is sought among the dopings of 10¹⁷ to 10²¹ per cm³ that give the coefficient the carriers' own sign, and leave the Fermi level within 0.5 eV of the gap. At 300, 600 and 900 K it is still rising at one of those limits."]}, "run_times": {"this_property": ["r²SCAN+SOC single point with band energies, 3 runs (12 atoms, 72 k-points): from 10 s (bands at 14 k-points) to 17 s (bands at 103 k-points) on 16 vCPUs (AMD EPYC), summing to 39 s.", "BoltzTraP2, band interpolation and Boltzmann transport (12 atoms, 14 bands, 129 irreducible k-points): 8 s on 4 vCPUs (AMD EPYC).", "BoltzTraP2, band interpolation and search for valleys (12 atoms, 14 bands, 129 irreducible k-points): 3 s on 4 vCPUs (AMD EPYC).", "Together these used 11 vCPU-minutes."]}}